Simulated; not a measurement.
{"formula": "Rb2SrCdBr6", "space_group": "P2_1/c", "property": "refractive index and optical absorption", "method": {"name": "r²SCAN+rVV10 by independent particles, moved to HSE06's gap, without excitons, local fields, phonons or spin–orbit coupling", "program": "dft", "known_error": "In our tests on 54 crystals with direct gaps over 1.2 eV, it missed the refractive index measured below the gap by 3% on average, while Abbe numbers were about a quarter too high, and absorption near the edge was often only half the measured."}, "notes": ["The onsets rest on HSE06's gap, which is too narrow in such halides, and leave out excitons, which lower a real edge and so take back part of that error. In our tests on five, that gap lay from 1.5 eV under the measured edge of absorption to 0.3 above it.", "The remaining notes are on the crystal's structure and ground state.", "The gap of a halide in r²SCAN+rVV10 is typically 25 to 35% too narrow, by our tests."], "caution": "Some of these results are doubtful; see the notes after them.", "structure": {"cell": {"a": 7.641, "b": 8.093, "c": 13.461, "beta": 124.08}, "sites": [["Rb", "4e", 0.2794, 0.0776, 0.7524], ["Sr", "2a", 0, 0, 0], ["Cd", "2d", 0.5, 0, 0.5], ["Br", "4e", 0.1701, 0.0151, 0.2615], ["Br", "4e", 0.2453, 0.685, 0.0449], ["Br", "4e", 0.3662, 0.2062, 0.046]], "relaxed_in": "r²SCAN+rVV10", "starting_structure": "a calculated one from the Alexandria database"}, "values": {"refractive_index_at_long_wavelengths": 1.77, "electronic_permittivity": 3.12, "refractive_index_at_589_nm": 1.8, "birefringence_at_long_wavelengths": 0.004, "birefringence_at_589_nm": 0.005, "abbe_number": 31, "onset_of_direct_absorption_at_1_per_μm_eV": 4.81, "onset_above_band_gap_eV": 0.13, "onset_of_direct_absorption_at_10_per_μm_eV": 5.16, "direct_absorption_at_589_nm_per_μm": 0, "efficiency_of_an_ideal_solar_cell_0.5_μm_thick_by_direct_absorption_percent": 0.0}, "ground_state": {"method": "r²SCAN+rVV10", "program": "dft", "energy_above_hull_meV_per_atom": 33, "magnetic_order": "none"}, "notes_on_the_results": {"notes": ["Every transition is moved up by 0.64 eV, which makes the least direct gap 4.78 eV, as in HSE06. The band gap in HSE06 is 4.68 eV, and without phonons nothing is absorbed between the two.", "The transition across r²SCAN+rVV10's least direct gap, at Γ, is allowed: its Kane energy 2|p|²/m is 5.79 eV, as a mean over polarisations. That is summed over the 5 transitions within about 0.03 eV of the lowest.", "The polarisations' onsets lie close together: their spread, from where one reaches 1 per μm to where all do, is 0.03 eV.", "Up to 12 eV, the mean ε₂, smoothed by 0.1 eV, has peaks of 1.9 at 5.4 eV, 5.0 at 7.0 eV and 4.7 at 8.3 eV.", "Spin–orbit coupling, which is left out, narrows the least direct gap by 0.17 eV, and may move the onsets by as much."]}, "run_times": {"this_property": ["HSE06 single point with band energies (20 atoms, 8 k-points, bands at 6 k-points): 47 s on 16 vCPUs (Intel Xeon).", "r²SCAN+rVV10 single point with independent-particle optics (20 atoms, 24 k-points, 12-point k-mesh for the optics, 218 bands, k·p interpolation between the k-points): 3.7 min on 4 vCPUs (Intel Xeon).", "r²SCAN+rVV10 single point with independent-particle optics (20 atoms, 24 k-points, 1 k-point for the optics, 65 empty bands): 30 s on 16 vCPUs (Intel Xeon).", "Together these used 35 vCPU-minutes."]}}